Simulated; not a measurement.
{"material": "amorphous SiO₂/largely crystalline HfO₂ with an oxide layer of 75% Dy and 25% Tl", "family": "dipole layers between amorphous silica and largely crystalline hafnia", "design": {"dopant": "Tl", "codopant": "Dy", "share": 75}, "added_cations_1e14_per_cm2": {"Dy": 5.44, "Tl": 1.81}, "method": "Learned potentials made this structure. NEP89 quenched the two films, and PET-MAD relaxed them, and then, with every mass set to 25 u, melted the middle of the stack at 5000 K, held it at 3200 K for 4.5 ps, cooled it to 1400 K in 9 ps and then to 100 K, and relaxed it. r²SCAN in our DFT code at 500 eV (PAW, Γ point, dipole correction) then relaxed it for up to 12 steps, towards 0.12 eV/Å. Atoms tagged 0 stayed where the potentials put them, and those tagged 2 moved as one body. The undoped stacks' and crystalline oxides' values were calculated beforehand in our DFT code, with the same PAW files. A threshold shift is the vacuum step of a blank, which is the same stack with a layer of HfO₂, less this stack's. The learned potential is poor for open 4f shells, so it melted Y in place of Dy, and only the DFT relaxation tells the two apart. There Dy is trivalent, with its 4f electrons held in the core, so their levels are left out of the gap.", "check_against_measurements": "This method missed its check: for six elements, differences between mean shifts were 0.32 V off, where 0.25 was allowed and predicting no change gives 0.44. That supports a large change's direction, and not its size. The other quantities are unchecked. Measured with Dy alone, in other stacks: about −0.25 V from a 1 nm cap, of which an unknown share reached the interface (Van Elshocht et al., Journal of Vacuum Science and Technology B 27, 209, 2009). No measured shift was compared for Tl.", "limits": "There is no silicon channel, gate metal or fixed charge, and the layer was put at the interface by hand. The potentials have no explicit long-range electrostatics. PET-MAD's energies favour large dipoles more than r²SCAN's do, so it probably exaggerates differences between layers. The slab's free faces can set its gap. The melt's height is fixed by an assumed volume for each oxide, which the added thickness mostly repeats.", "note": "This is one small glass. Its step scatters from glass to glass by 0.6 to 1.2 V, depending on the layer, so only the mean of many is a prediction. A state's shares are as our DFT code divides it among the atoms, and another division would give other shares.", "caution": "Some of these results are doubtful; see the notes after them.", "zero_of_the_shifts": "The blank only adds HfO₂ to HfO₂, which should shift nothing, yet its vacuum step lies 0.26 ± 0.05 V from that of the stack with no layer, for an unknown cause. So the zero of these shifts is unsure by about that much, and those from the blank were mostly more negative than the measured ones.", "threshold_shift_of_all_cells_V": {"mean": -0.504, "standard_error": 0.078, "cells": 124, "mean_from_the_stack_with_no_layer": -0.222}, "r2SCAN": {"vacuum_step_hafnia_less_silica_eV": -1.538, "slab_gap_eV": 3.911, "highest_filled_state_shares": {"O": 0.76, "Si": 0.0, "Hf": 0.02, "Dy": 0.03, "Tl": 0.18}, "lowest_empty_state_shares": {"O": 0.43, "Si": 0.0, "Hf": 0.54, "Dy": 0.01, "Tl": 0.02}, "threshold_shift_V": -0.106, "largest_force_left_eV_per_angstrom": 0.079, "dopants": {"Dy": {"effective_coordination_number": 4.92, "oxygen_bond_angstrom": 2.238, "share_of_its_oxygens_on_Si": 0.45, "share_of_its_oxygens_on_Hf": 0.64}, "Tl": {"effective_coordination_number": 2.94, "oxygen_bond_angstrom": 2.569, "share_of_its_oxygens_on_Si": 0.14, "share_of_its_oxygens_on_Hf": 1.0}}, "Si_O_Si_bridges": 43, "oxygens_on_one_Si": 10, "O_O_bonds": 0}, "structure_from_the_learned_potentials": {"cell_angstrom": [10.5, 10.5, 29.0], "elements": "O Si Si O O Si Si O O Si O O Si O O O O O Si O O O O O O O O O Si O O Si O O O Si Si O O O Si O O O Si O O Si O O Si Si Si O Si O O O O Si O O Si Si Si O Si Si O O O O O O Hf O Hf Hf O O O O Hf Hf O Hf O O O O O O Hf Hf O O Hf Hf O O Hf O O Hf Hf O O O O Hf Hf O O Hf O O Hf O O O O O Hf O O Hf O Hf O Hf O O O O Hf O O O Hf O O O O Hf O Dy Dy O Tl O O Dy O O Dy Dy Dy O Tl O O O", "tags": "011101000001011010001111010101010000000011110111101000111001010111011001112211222121221112221211221122122221111211211122121212111222221211221121111111111111111111", "positions_angstrom": [[0.079, 10.281, 7.55], [9.032, 2.092, 10.74], [7.242, 5.833, 10.774], [1.096, 3.582, 9.675], [1.404, 2.57, 7.346], [7.063, 3.471, 8.977], [5.028, 10.358, 6.914], [2.867, 2.865, 5.236], [10.083, 4.404, 7.57], [9.795, 4.608, 5.958], [2.537, 8.238, 8.319], [8.538, 3.039, 9.533], [1.362, 2.436, 5.725], [2.706, 0.03, 12.777], [4.969, 1.402, 12.031], [9.0, 10.304, 5.391], [0.687, 7.127, 12.393], [5.268, 10.115, 8.494], [1.043, 3.939, 8.146], [8.203, 4.44, 5.607], [8.562, 9.301, 9.227], [7.765, 7.306, 10.435], [10.263, 2.667, 11.671], [0.715, 8.942, 10.1], [4.459, 1.349, 6.611], [3.719, 10.387, 10.443], [0.972, 0.906, 5.334], [6.405, 9.615, 10.779], [0.024, 10.211, 5.913], [1.365, 4.684, 11.963], [4.045, 9.175, 6.382], [6.195, 2.395, 11.614], [6.815, 3.069, 7.39], [0.403, 8.743, 5.392], [2.076, 5.134, 7.751], [9.358, 0.05, 8.602], [3.682, 5.298, 7.973], [0.218, 3.483, 5.198], [10.279, 6.094, 5.509], [7.656, 1.917, 5.272], [4.437, 6.51, 10.662], [3.218, 6.594, 11.743], [5.757, 6.04, 11.443], [2.462, 2.198, 11.409], [0.621, 7.326, 6.132], [7.029, 5.062, 9.336], [6.124, 3.526, 12.707], [5.0, 9.52, 9.949], [8.686, 9.231, 12.017], [2.228, 7.192, 5.921], [3.478, 0.921, 11.666], [4.264, 2.882, 6.082], [7.805, 0.562, 6.136], [8.265, 0.832, 7.681], [0.162, 9.772, 15.112], [6.005, 2.752, 10.006], [8.219, 5.172, 11.861], [6.435, 10.212, 6.132], [4.238, 3.925, 7.34], [1.665, 6.264, 11.445], [4.31, 6.599, 7.22], [1.28, 6.445, 9.902], [3.308, 7.849, 6.93], [1.229, 3.208, 11.205], [1.115, 7.841, 9.014], [9.791, 0.875, 9.956], [7.058, 3.302, 5.82], [7.877, 8.89, 10.638], [4.022, 5.404, 9.55], [5.545, 3.432, 5.203], [0.199, 7.421, 7.716], [7.734, 1.695, 11.654], [7.757, 0.592, 15.699], [6.515, 7.532, 19.403], [4.155, 3.746, 22.276], [0.273, 3.749, 23.751], [5.174, 9.072, 19.654], [3.557, 9.654, 14.489], [5.57, 5.501, 21.793], [3.041, 5.496, 21.988], [2.715, 0.245, 23.799], [1.658, 1.376, 18.66], [6.819, 1.995, 23.377], [10.199, 8.814, 19.609], [8.292, 5.496, 21.989], [6.82, 8.994, 23.377], [4.642, 7.946, 9.976], [10.046, 0.336, 14.041], [10.481, 3.405, 17.573], [7.964, 7.244, 23.8], [5.524, 3.749, 23.748], [5.568, 1.999, 21.791], [2.314, 10.256, 17.716], [1.57, 8.993, 23.378], [4.631, 5.565, 18.039], [5.088, 2.64, 17.774], [1.57, 5.495, 23.379], [4.156, 7.246, 22.278], [5.441, 9.597, 14.022], [1.704, 5.33, 18.953], [1.569, 1.995, 23.377], [0.274, 0.249, 23.75], [1.404, 8.83, 18.773], [9.407, 3.746, 22.277], [9.406, 7.247, 22.277], [0.273, 7.25, 23.753], [0.319, 2.0, 21.793], [9.61, 3.785, 20.053], [6.458, 0.195, 18.981], [6.299, 4.261, 17.437], [3.489, 5.485, 19.623], [3.042, 8.995, 21.989], [9.324, 6.953, 20.104], [7.422, 5.891, 19.92], [7.965, 0.244, 23.799], [8.035, 5.645, 18.006], [7.753, 10.28, 17.511], [4.073, 3.624, 20.18], [2.714, 7.243, 23.801], [3.041, 1.998, 21.988], [6.676, 3.976, 19.498], [8.291, 8.996, 21.988], [10.32, 1.984, 19.272], [2.716, 3.745, 23.802], [8.997, 8.805, 18.027], [9.405, 0.247, 22.275], [3.566, 7.852, 15.352], [5.401, 2.076, 19.625], [4.255, 0.4, 20.156], [4.155, 0.246, 22.276], [5.523, 0.25, 23.749], [0.321, 5.5, 21.794], [8.292, 1.997, 21.987], [5.523, 7.249, 23.752], [8.631, 7.192, 16.425], [0.32, 8.999, 21.793], [6.972, 8.524, 16.416], [4.117, 9.058, 18.002], [6.82, 5.495, 23.378], [5.57, 8.999, 21.794], [10.373, 6.475, 17.062], [4.015, 7.33, 20.219], [7.966, 3.745, 23.801], [10.312, 5.114, 18.523], [9.698, 0.188, 20.15], [9.859, 5.397, 13.191], [5.09, 7.377, 16.723], [7.414, 3.307, 16.156], [2.792, 3.006, 16.706], [9.43, 8.708, 15.286], [9.286, 3.697, 14.265], [9.305, 2.229, 15.83], [8.473, 6.339, 14.637], [1.366, 8.989, 14.336], [7.578, 9.672, 14.124], [7.148, 4.488, 14.296], [0.466, 9.442, 12.178], [8.969, 1.332, 17.955], [1.726, 6.502, 15.103], [0.636, 10.43, 16.5], [3.282, 0.345, 16.015], [6.044, 5.577, 15.883]]}, "structure_after_r2SCAN": {"cell_angstrom": [10.5, 10.5, 29.0], "elements": "O Si Si O O Si Si O O Si O O Si O O O O O Si O O O O O O O O O Si O O Si O O O Si Si O O O Si O O O Si O O Si O O Si Si Si O Si O O O O Si O O Si Si Si O Si Si O O O O O O Hf O Hf Hf O O O O Hf Hf O Hf O O O O O O Hf Hf O O Hf Hf O O Hf O O Hf Hf O O O O Hf Hf O O Hf O O Hf O O O O O Hf O O Hf O Hf O Hf O O O O Hf O O O Hf O O O O Hf O Dy Dy O Tl O O Dy O O Dy Dy Dy O Tl O O O", "tags": "011101000001011010001111010101010000000011110111101000111001010111011001112211222121221112221211221122122221111211211122121212111222221211221121111111111111111111", "positions_angstrom": [[0.079, 10.281, 7.55], [8.984, 2.092, 10.736], [7.177, 5.794, 10.73], [1.094, 3.54, 9.662], [1.404, 2.57, 7.346], [7.011, 3.427, 8.972], [5.028, 10.358, 6.914], [2.867, 2.865, 5.236], [10.083, 4.404, 7.57], [9.795, 4.608, 5.958], [2.537, 8.238, 8.319], [8.495, 3.04, 9.532], [1.362, 2.436, 5.725], [2.603, -0.074, 12.742], [4.922, 1.278, 12.0], [9.0, 10.304, 5.391], [0.6, 7.029, 12.359], [5.268, 10.115, 8.494], [1.043, 3.939, 8.146], [8.203, 4.44, 5.607], [8.553, 9.292, 9.206], [7.769, 7.236, 10.356], [10.216, 2.71, 11.655], [0.684, 8.907, 10.097], [4.459, 1.349, 6.611], [3.664, 10.302, 10.418], [0.972, 0.906, 5.334], [6.375, 9.537, 10.761], [0.024, 10.211, 5.913], [1.408, 4.627, 11.937], [4.045, 9.175, 6.382], [6.106, 2.31, 11.541], [6.815, 3.069, 7.39], [0.403, 8.743, 5.392], [2.076, 5.134, 7.751], [9.358, 0.05, 8.602], [3.682, 5.298, 7.973], [0.218, 3.483, 5.198], [10.279, 6.094, 5.509], [7.656, 1.917, 5.272], [4.4, 6.503, 10.656], [3.181, 6.61, 11.738], [5.732, 6.086, 11.449], [2.414, 2.108, 11.409], [0.621, 7.326, 6.132], [6.903, 5.012, 9.318], [5.923, 3.506, 12.541], [4.971, 9.476, 9.924], [8.625, 9.14, 11.986], [2.228, 7.192, 5.921], [3.416, 0.809, 11.657], [4.264, 2.882, 6.082], [7.805, 0.562, 6.136], [8.265, 0.832, 7.681], [0.028, 9.594, 15.097], [5.953, 2.623, 9.926], [8.127, 5.046, 11.78], [6.435, 10.212, 6.132], [4.238, 3.925, 7.34], [1.639, 6.224, 11.434], [4.31, 6.599, 7.22], [1.283, 6.414, 9.883], [3.308, 7.849, 6.93], [1.221, 3.158, 11.185], [1.119, 7.821, 9.012], [9.761, 0.876, 9.966], [7.058, 3.302, 5.82], [7.849, 8.824, 10.586], [3.996, 5.378, 9.559], [5.545, 3.432, 5.203], [0.199, 7.421, 7.716], [7.679, 1.69, 11.638], [7.53, 0.336, 15.501], [6.242, 7.205, 19.097], [3.84, 3.45, 22.052], [-0.042, 3.453, 23.527], [4.948, 8.765, 19.452], [3.366, 9.444, 14.442], [5.255, 5.205, 21.57], [2.726, 5.2, 21.764], [2.4, -0.051, 23.575], [1.432, 1.167, 18.598], [6.504, 1.699, 23.153], [9.96, 8.534, 19.422], [7.977, 5.2, 21.765], [6.504, 8.699, 23.153], [4.615, 7.906, 9.915], [10.006, 0.272, 14.099], [10.256, 3.12, 17.381], [7.649, 6.949, 23.577], [5.209, 3.453, 23.525], [5.253, 1.703, 21.567], [2.162, 10.028, 17.742], [1.255, 8.698, 23.154], [4.357, 5.237, 17.762], [4.861, 2.337, 17.538], [1.254, 5.199, 23.155], [3.841, 6.95, 22.054], [5.218, 9.379, 13.894], [1.446, 5.05, 18.808], [1.254, 1.699, 23.153], [-0.041, -0.047, 23.526], [1.214, 8.571, 18.704], [9.092, 3.45, 22.053], [9.091, 6.952, 22.053], [-0.042, 6.955, 23.529], [0.004, 1.704, 21.569], [9.317, 3.511, 19.844], [6.202, -0.092, 18.804], [6.078, 3.968, 17.204], [3.258, 5.185, 19.378], [2.727, 8.699, 21.765], [9.036, 6.683, 19.898], [7.178, 5.585, 19.688], [7.65, -0.051, 23.576], [7.834, 5.347, 17.794], [7.512, 10.045, 17.319], [3.799, 3.322, 19.958], [2.399, 6.947, 23.577], [2.726, 1.702, 21.764], [6.414, 3.692, 19.268], [7.976, 8.701, 21.765], [10.068, 1.71, 19.098], [2.4, 3.449, 23.578], [8.744, 8.561, 17.851], [9.09, -0.049, 22.052], [3.413, 7.594, 15.198], [5.104, 1.779, 19.395], [3.919, 0.09, 19.886], [3.84, -0.049, 22.052], [5.208, -0.046, 23.526], [0.006, 5.205, 21.57], [7.977, 1.701, 21.763], [5.208, 6.953, 23.528], [8.459, 6.976, 16.271], [0.005, 8.703, 21.569], [6.779, 8.281, 16.176], [3.899, 8.73, 17.821], [6.505, 5.199, 23.154], [5.255, 8.703, 21.57], [10.18, 6.251, 16.933], [3.767, 7.025, 20.0], [7.65, 3.449, 23.577], [10.073, 4.818, 18.325], [9.414, -0.1, 19.938], [9.793, 5.203, 13.07], [4.923, 7.1, 16.572], [7.188, 3.036, 15.912], [2.606, 2.601, 16.327], [9.285, 8.538, 15.186], [9.163, 3.552, 14.178], [9.109, 1.965, 15.631], [8.37, 6.2, 14.445], [1.227, 8.833, 14.284], [7.334, 9.346, 14.023], [7.055, 4.352, 14.123], [0.363, 9.336, 12.187], [8.72, 1.073, 17.755], [1.574, 6.266, 15.054], [0.507, 10.132, 16.53], [3.119, 0.116, 15.997], [5.94, 5.367, 15.711]]}, "notes_on_the_results": {"known_limit": "Where our DFT code holds a lanthanide's 4f shell in the core, it uses pslibrary's PAW files with an added f projector. That projector was set by agreement with VASP, so a repeat in VASP isn't wholly independent. "}, "run_times": ["melt and quench of 2 cells with the learned potential PET-MAD, 64 runs (162 atoms): 2,609 to 7,715 s each on 4 vCPUs (AMD EPYC, Intel Xeon).", "r²SCAN relaxation in our DFT code, 124 runs (162 atoms): 99 to 851 s each on 16 vCPUs (AMD EPYC, Intel Xeon).", "HSE06 single point in our DFT code, 4 runs (162 atoms): 441 to 795 s each on 16 vCPUs (AMD EPYC, Intel Xeon)."]}